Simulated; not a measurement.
{"formula": "Fe3Ni13", "space_group": "P-6m2", "property": "orbital make-up of the electronic states", "method": {"name": "r²SCAN, with Löwdin's projections of the states", "program": "our DFT code", "known_error": "In our tests on 61 crystals, our DFT code and VASP agreed within 0.05 eV on a centre and 1 point on a share nine times in ten, but another choice of orbitals often changes a share by 10 to 60% of itself, and typically moves a centre by 0.1 eV, or by 0.3 for an early metal's d and 0.7 for a metal's p."}, "notes": ["Our DFT code projects the states on free atoms' orbitals, made orthogonal by Löwdin's method, and our own script averages over energy, so counts and shares are approximate.", "A shell's centre is the mean energy of the middle 80% of its filled states, over all its element's atoms, and its marks are the means around their 10% and 90% points. Its count includes its share of the bonds, so a formally empty shell has one too.", "Energies are from the Fermi level, and states are counted down to −12 eV. A shell may have gaps between its marks, so its centre is a mean and needn't be a level. Weight in a distant band can pull a mark far out, and the centre too.", "Densities of states are of both spins, and are converged to about 5%, except beside narrow peaks and in dips. Those at the Fermi level are averaged over about 0.1 eV, so beside a steep edge they take in its tail.", "The rest of the states lies in shells that aren't named, such as most elements' outer s, or in no orbital, as between the atoms. Most metals' empty p shells aren't projected on, so their neighbours' counts and shares take in part of that weight.", "The remaining notes are on the crystal's structure and ground state.", "r²SCAN puts the magnetic metals Cr, Fe and Co too low in energy beside many of their compounds, so one that has been made can seem unstable, most of all where that element is among its competing phases.", "r²SCAN can give a metal moments that are too large, or that the real one lacks, and can choose the wrong order."], "structure": {"cell": {"a": 4.958, "c": 8.091}, "sites": [["Fe", "1a", 0, 0, 0], ["Fe", "2h", "1/3", "2/3", 0.2494], ["Ni", "1f", "2/3", "1/3", 0.5], ["Ni", "3j", 0.5026, 0.4974, 0], ["Ni", "3k", 0.1638, 0.8362, 0.5], ["Ni", "6n", 0.8336, 0.1664, 0.2501]], "relaxed_in": "r²SCAN", "starting_structure": "a calculated one from the Alexandria database"}, "values": {"filled_shells": {"Fe 3d": {"electrons_per_atom": 6.6, "centre_eV": -3.63, "lower_mark_eV": -5.4, "upper_mark_eV": -1.3}, "Ni 3d": {"electrons_per_atom": 8.8, "centre_eV": -2.4, "lower_mark_eV": -4.4, "upper_mark_eV": -0.9}}, "states_at_the_fermi_level_per_eV_per_atom": 0.74, "mean_states_per_eV_per_atom_in_ranges_from_the_fermi_level": {"−1.5 to 0 eV": 1.52, "−0.3 to 0 eV": 0.79, "0 to 0.3 eV": 0.75, "0 to 1.5 eV": 0.88}, "shares_at_the_fermi_level_percent": {"Ni 3d": 79, "Fe 3d": 8, "the rest": 13}, "states_at_the_fermi_level_per_eV_per_atom_of_its_element": {"Fe 3d": 0.3, "Ni 3d": 0.72}}, "ground_state": {"method": "r²SCAN", "program": "our DFT code", "energy_above_hull_meV_per_atom": 20, "magnetic_order": "ferromagnetic"}, "notes_on_the_results": {"notes": ["Within 1.5 eV of the Fermi level the density of states, per eV and atom and averaged over about 0.1 eV, is highest (3.31) at −1.40 eV. Within 1.5 eV of the Fermi level it is lowest (0.45) at the upper end of that range."]}, "run_times": {"this_property": ["Our DFT code, r²SCAN single point with density of states (16 atoms, 320 k-points, 1,800-point k-mesh for the density of states, spin-polarised): 2.2 min on 16 vCPUs (AMD EPYC)."]}}